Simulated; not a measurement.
{"formula": "MgSeO3·6H2O", "space_group": "R3", "property": "refractive index and optical absorption", "method": {"name": "r²SCAN+rVV10 by independent particles, moved to HSE06's gap, without excitons, local fields, phonons or spin–orbit coupling", "program": "dft", "known_error": "In our tests on three crystals of molecules or rare-gas atoms the refractive index was 6 to 9% too high, partly because their relaxed cells are denser than the measured ones."}, "notes": ["The onsets rest on HSE06's gap, which is too narrow in such crystals, and leave out excitons, which lower a real edge and so take back much of that error, or reverse it. In our two tests, that gap lay 0.3 and 0.4 eV above the measured edge of absorption.", "Coordinates of k are in the reciprocal axes of the conventional cell.", "The remaining notes are on the crystal's structure and ground state.", "In a crystal of molecules, the gap in r²SCAN+rVV10 was typically 35 to 45% narrower than by G₀W₀ in our tests."], "caution": "The crystal's structure or ground state is in some doubt; see the notes after the results.", "values": {"refractive_index_at_long_wavelengths": 1.56, "electronic_permittivity": 2.45, "refractive_index_at_589_nm": 1.58, "refractive_index_at_589_nm_by_polarisation": {"across c": 1.6, "along c": 1.54}, "birefringence_at_long_wavelengths": 0.061, "birefringence_at_589_nm": 0.065, "abbe_number": 56, "onset_of_direct_absorption_at_1_per_μm_eV": 6.74, "onset_above_band_gap_eV": 0.07, "onset_of_direct_absorption_at_10_per_μm_eV": 6.74, "direct_absorption_at_589_nm_per_μm": 0, "efficiency_of_an_ideal_solar_cell_0.5_μm_thick_by_direct_absorption_percent": 0.0}, "structure": {"cell": {"a": 8.878, "c": 8.691}, "sites": [["Mg", "3a", 0, 0, -0.0031], ["H", "9b", 0.0204, 0.4148, 0.7899], ["H", "9b", 0.0214, 0.1794, 0.2558], ["H", "9b", 0.0318, 0.5543, 0.5031], ["H", "9b", 0.1284, 0.7619, 0.4991], ["Se", "3a", 0, 0, 0.5311], ["O", "9b", 0.0059, 0.8093, 0.8686], ["O", "9b", 0.0536, 0.1912, 0.4408], ["O", "9b", 0.1472, 0.4776, 0.8111]], "relaxed_in": "r²SCAN+rVV10", "starting_structure": "a calculated one from the Materials Project"}, "ground_state": {"method": "r²SCAN+rVV10", "program": "dft", "energy_above_hull_meV_per_atom": 0, "magnetic_order": "none"}, "notes_on_the_results": {"notes": ["Every transition is moved up by 1.12 eV, which makes the least direct gap 6.74 eV, as in HSE06. The band gap in HSE06 is 6.66 eV, and without phonons nothing is absorbed between the two.", "The transition across r²SCAN+rVV10's least direct gap, at the zone-boundary point k = (0.5, 0.5, 0), is allowed: its Kane energy 2|p|²/m is 1.01 eV, as a mean over polarisations (1.5 across c and 0.05 along c).", "The polarisations' onsets lie close together: their spread, from where one reaches 1 per μm to where all do, is 0.01 eV.", "Up to 14 eV, the mean ε₂, smoothed by 0.1 eV, has 6 peaks, of which the lowest in energy and the most prominent are 1.7 at 6.9 eV, 1.5 at 7.3 eV, 1.7 at 9.3 eV and 1.9 at 11.5 eV.", "The remaining notes are on the crystal's structure and ground state.", "Learned potentials relaxed some other structures of this formula and put them higher, and DFT didn't calculate them, so one may still be lower."]}, "run_times": {"this_property": ["HSE06 single point with band energies (23 atoms, 54 k-points, bands at 6 k-points): 34 s on 16 vCPUs (AMD EPYC).", "r²SCAN+rVV10 single point with independent-particle optics (23 atoms, 100 k-points, 101 bands, k·p interpolation between the k-points): 49 s on 4 vCPUs (AMD EPYC).", "r²SCAN+rVV10 single point with independent-particle optics (23 atoms, 100 k-points, 1 k-point for the optics, 39 empty bands): 28 s on 4 vCPUs (AMD EPYC).", "Together these used 14 vCPU-minutes."]}}